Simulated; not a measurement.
{"formula": "Li3AlN2", "space_group": "Ia-3", "property": "Seebeck coefficient against doping and temperature", "of": {"carriers": "electrons"}, "method": {"name": "Boltzmann equation at a constant relaxation time, on HSE06's bands with spin–orbit coupling, as our own script fitted them to its levels and r²SCAN's", "program": "The DFT code and BoltzTraP2 26.3.1", "known_error": "In our only tests with gaps over 1 eV in r²SCAN, on three oxides and TiCoSb, whose gaps reach 2.2 eV, it fell short of all 14 measured coefficients, typically by a third."}, "notes": ["BoltzTraP2 interpolated the bands from 121 k-points that symmetry leaves distinct, and misses further points near the edges by about 2 meV.", "Each mass is that of one parabolic band with as many electrons and the same conductivity or Seebeck coefficient.", "While one sign of carrier conducts, the coefficient depends on how the relaxation time changes with energy, and not on its length. The second set of values has scattering in proportion to the density of states, which in doped crystals missed measurements by more, nearly always falling short, and sometimes had the wrong sign.", "The highest power factor is sought among the dopings of 10¹⁷ to 10²¹ per cm³ that give the coefficient the carriers' own sign, and leave the Fermi level within 0.5 eV of the gap.", "Doping only moves the Fermi level in the static crystal's bands, which is crude at 10²¹ per cm³. Phonon drag and polarons are left out, and whether the crystal can be so doped or so heated isn't calculated.", "The remaining notes are on the crystal's structure and ground state.", "The gap in r²SCAN is typically 20 to 30% too narrow, by our tests."], "structure": {"cell": {"a": 9.425}, "sites": [["Li", "48e", 0.1112, 0.1515, 0.3757], ["Al", "16c", 0.1154, 0.1154, 0.1154], ["N", "8a", 0, 0, 0], ["N", "24d", 0.217, 0, 0.25]], "relaxed_in": "r²SCAN", "starting_structure": "a measured one from the Crystallography Open Database"}, "values": {"net_doping_per_cm3": [1e+18, 1e+19, 1e+20, 1e+21], "seebeck_coefficient_microvolt_per_K": {"300 K": [-464, -270, -106, -26], "600 K": [-558, -361, -176, -51], "900 K": [-612, -414, -223, -74]}, "seebeck_coefficient_with_scattering_by_density_of_states_microvolt_per_K": {"300 K": [-401, -214, -74, -15], "600 K": [-504, -308, -134, -30], "900 K": [-560, -363, -178, -46]}, "conductivity_over_relaxation_time_1e18_per_ohm_m_s": {"300 K": [0.07, 0.7, 7.0, 66], "600 K": [0.07, 0.7, 6.9, 65], "900 K": [0.069, 0.69, 6.8, 65]}, "fermi_level_above_the_conduction_band_bottom_eV": {"300 K": [-0.07, 0.0, 0.1, 0.43], "600 K": [-0.2, -0.08, 0.07, 0.42], "900 K": [-0.35, -0.17, 0.03, 0.41]}, "conductivity_mass_in_electron_masses": {"300 K": [0.4, 0.4, 0.4, 0.43], "600 K": [0.4, 0.4, 0.41, 0.43], "900 K": [0.41, 0.41, 0.41, 0.43]}, "seebeck_mass_in_electron_masses": {"300 K": [0.79, 0.8, 0.83, 0.86], "600 K": [0.82, 0.83, 0.84, 0.86], "900 K": [0.83, 0.84, 0.84, 0.86]}, "highest_power_factor_over_relaxation_time_1e10_W_per_m_K2_s": {"300 K": 7.9, "600 K": 23, "900 K": 41}, "doping_at_that_power_factor_per_cm3": {"300 K": 7e+19, "600 K": 2e+20, "900 K": 4e+20}, "seebeck_coefficient_at_that_power_factor_microvolt_per_K": {"300 K": -126, "600 K": -128, "900 K": -131}, "gap_of_these_bands_eV": 4.14}, "ground_state": {"method": "r²SCAN", "program": "dft", "energy_above_hull_meV_per_atom": 0, "magnetic_order": "none"}, "notes_on_the_results": {"notes": ["The bands are r²SCAN's, corrected by a fit to HSE06's own levels at 33 k-points. Near the edges the fit misses a point that is left out of it by about 1 meV, on average.", "The bands have a gap of 4.14 eV, against a gap of 3.57 eV in r²SCAN with spin–orbit coupling.", "Within 0.3 eV of their bottom, the conduction bands have minima at Γ (one valley, shared by 2 bands) and at Γ (one valley, 0.03 eV higher)."]}, "run_times": {"this_property": ["r²SCAN+SOC single point with band energies, 5 runs (48 atoms, 3×3×3 k-mesh): from 9 s (bands at 3 k-points) to 70 s (bands at 75 k-points) on 16 vCPUs (AMD EPYC), summing to 2.7 min.", "Gaussian-process model of a hybrid's correction to the bands, 3 runs: 1 to 2 s each on 4 vCPUs (Intel Xeon), summing to 4 s.", "HSE06+SOC single point with band energies, 3 runs (48 atoms, 2×2×2 k-mesh, light settings): from 68 s (bands at 9 k-points) to 80 s (bands at 12 k-points) on 32 vCPUs (AMD EPYC), summing to 3.7 min.", "BoltzTraP2, band interpolation and Boltzmann transport (48 atoms, 23 bands, 121 irreducible k-points): 7 s on 4 vCPUs (Intel Xeon).", "BoltzTraP2, band interpolation and search for valleys (48 atoms, 23 bands, 121 irreducible k-points): 3 s on 4 vCPUs (Intel Xeon).", "Together these used 2.7 vCPU-hours."]}}